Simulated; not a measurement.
{"formula": "Na2PdC2", "space_group": "P-3m1", "property": "spin–orbit splittings at the band edges", "method": {"name": "r²SCAN with spin–orbit coupling", "program": "dft", "known_error": "In our tests on 11 semiconductors with no atom heavier than tellurium, r²SCAN's split-off energies were typically 5% under the measured ones (in Carrier and Wei, arXiv:cond-mat/0403409), while its gaps are usually too narrow, and its spin splittings have had only one test against measurement (Sakano et al., arXiv:1205.3005)."}, "notes": ["The bands, and so the gap, were made self-consistent with spin–orbit coupling, with no atom moved.", "The crystal has an inversion, which with time reversal keeps every level twofold, so no band's spins are split.", "The remaining notes are on the crystal's structure and ground state.", "In an intermetallic compound, boride, carbide or silicide of a transition metal, the gap in r²SCAN can be too wide as well as too narrow."], "values": {"r²SCAN_gap_without_the_coupling_eV": 1.02, "r²SCAN_gap_with_the_coupling_eV": 0.93, "valence_top_at": "A", "conduction_bottom_at": "L", "valence_spin_splitting_meV": 0, "valence_spin_splitting_coefficient_α_eV_Å": 0, "conduction_spin_splitting_meV": 0, "conduction_spin_splitting_coefficient_α_eV_Å": 0}, "measured": ["Measured: smallest direct gap 2.09 eV (powder, diffuse reflectance)."], "structure": {"cell": {"a": 4.44, "c": 5.245}, "sites": [["Na", "2d", "1/3", "2/3", 0.2812], ["Pd", "1a", 0, 0, 0], ["C", "2c", 0, 0, 0.3799]], "relaxed_in": "r²SCAN", "starting_structure": "a calculated one from the Materials Project"}, "ground_state": {"method": "r²SCAN", "program": "dft", "energy_above_hull_meV_per_atom": 23, "magnetic_order": "none"}, "notes_on_the_results": {"notes": ["Without the coupling, neither edge is a threefold level that lies clear of the other bands, so no split-off energy is given."]}, "run_times": {"this_property": ["r²SCAN+SOC single point with band energies (5 atoms, 5×5×5 k-mesh, with a search for the band edges over many further k-points): 6 s on 16 vCPUs (AMD EPYC)."]}}